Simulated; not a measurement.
{"formula": "Mg2SBr2", "space_group": "R-3m", "property": "electric field gradients and quadrupole couplings", "method": {"name": "r²SCAN+rVV10", "program": "dft", "known_error": "In our tests on 74 crystals, 83 quadrupole couplings of various elements lay typically 10% from the measured ones, and within 25% four times in five, though small ones can be far off."}, "notes": ["The gradients are for atoms at rest. Vzz is the tensor's principal value of largest size. A coupling is the size of eQVzz/h, for the isotope's tabulated quadrupole moment Q (Stone, IAEA, INDC(NDS)-0833, 2021).", "The remaining notes are on the crystal's structure and ground state.", "The gap in r²SCAN+rVV10 is typically 20 to 30% too narrow, by our tests."], "values": {"sites": {"Mg": {"Vzz_1e21_V_per_m2": 0.045, "asymmetry": 0.01, "isotope": "25Mg", "quadrupole_coupling_size_MHz": 0.217, "highest_NQR_line_MHz": 0.065}, "S": {"Vzz_1e21_V_per_m2": -1.36, "asymmetry": 0.0, "isotope": "33S", "quadrupole_coupling_size_MHz": 2.28, "highest_NQR_line_MHz": 1.14}, "Br": {"Vzz_1e21_V_per_m2": -0.63, "asymmetry": 0.0, "Vzz_axis": "along c", "isotope": "79Br", "quadrupole_coupling_size_MHz": 4.72, "highest_NQR_line_MHz": 2.36}}}, "structure": {"cell": {"a": 3.749, "c": 27.881}, "sites": [["Mg", "6c", 0, 0, 0.3866], ["S", "3a", 0, 0, 0], ["Br", "6c", 0, 0, 0.2254]], "relaxed_in": "r²SCAN+rVV10", "starting_structure": "a calculated one from the Alexandria database"}, "ground_state": {"method": "r²SCAN+rVV10", "program": "dft", "energy_above_hull_meV_per_atom": 8, "magnetic_order": "none"}, "notes_on_the_results": {"notes": ["By Löwdin's projections, Br's p orbital along the axis of Vzz holds 1.91 electrons, and the two across it 1.89 each on average. These counts move charge from anions to cations, so they compare only between sites with like neighbours, and to about 0.03 electron. In our tests an imbalance of under 0.2 electron followed the gradient poorly.", "The remaining notes are on the crystal's structure and ground state.", "The crystal's relaxation began in space group C2/m with 5 atoms in the primitive cell, and ended within 0.03 Å of the higher symmetry of space group R-3m."]}, "run_times": {"this_property": ["r²SCAN+rVV10 single point with electric field gradients (5 atoms, 363 k-points): 16 s on 4 vCPUs (Intel Xeon).", "r²SCAN+rVV10 single point (5 atoms, 363 k-points): 18 s on 4 vCPUs (Intel Xeon).", "Together these used 2.3 vCPU-minutes."]}}